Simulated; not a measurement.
{"formula": "ScTiP", "space_group": "Pnma", "property": "electric field gradients and quadrupole couplings", "method": {"name": "r²SCAN", "program": "dft", "known_error": "In our tests on 74 crystals, none a known magnet or with a U, 83 quadrupole couplings lay typically 10% from the measured ones, but small ones can be far off, and in four salts with nearly degenerate d orbitals Fe's Mössbauer splittings were mostly 1.6 to 3 times too large."}, "notes": ["The gradients are for atoms at rest. Vzz is the tensor's principal value of largest size. A coupling is the size of eQVzz/h, for the isotope's tabulated quadrupole moment Q (Stone, IAEA, INDC(NDS)-0833, 2021).", "The remaining notes are on the crystal's structure and ground state.", "r²SCAN can give a metal moments that are too large, or that the real one lacks, and can choose the wrong order."], "caution": "Some of these results are doubtful; see the notes after them.", "structure": {"cell": {"a": 6.789, "b": 3.655, "c": 8.06}, "sites": [["Sc", "4c", 0.0427, 0.25, 0.1646], ["Ti", "4c", 0.1284, 0.25, 0.5559], ["P", "4c", 0.2544, 0.25, 0.8602]], "relaxed_in": "r²SCAN", "starting_structure": "a calculated one from the Open Quantum Materials Database"}, "values": {"sites": {"Sc": {"Vzz_1e21_V_per_m2": -1.23, "asymmetry": 0.54, "isotope": "45Sc", "quadrupole_coupling_size_MHz": 6.54, "highest_NQR_line_MHz": 1.36}, "Ti": {"Vzz_1e21_V_per_m2": 1.06, "asymmetry": 0.6, "isotope": "49Ti", "quadrupole_coupling_size_MHz": 6.3, "highest_NQR_line_MHz": 1.3}, "P": {"Vzz_1e21_V_per_m2": 1.67, "asymmetry": 0.24}}}, "ground_state": {"method": "r²SCAN", "program": "dft", "energy_above_hull_meV_per_atom": 24, "magnetic_order": "antiferromagnetic"}, "notes_on_the_results": {"notes": ["At Ti and P, a coarser mesh of k-points may change the gradient by up to a quarter, or by 0.04 × 10²¹ V/m² where it is small.", "The gradients are those of the magnetic state, whose order, uneven filling of the orbitals or slight distortion can give a site a gradient or an asymmetry that the structure's symmetry forbids. Where it makes a site's atoms differ, the largest is given. Vzz runs from −1.23 to −1.14 at Sc and from +0.97 to +1.06 at Ti. An NQR line leaves out the hyperfine field of that order, which would split it.", "The remaining notes are on the crystal's structure and ground state.", "The crystal lies 24 meV per atom above another structure of this formula, one from Alexandria in space group P4/nmm."]}, "run_times": {"this_property": ["r²SCAN single point with electric field gradients, 2 runs (24 atoms, spin-polarised): 51 s (210 k-points) and 2.0 min (450 k-points) on 16 vCPUs."]}}